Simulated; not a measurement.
{"formula": "RbSnClF2", "space_group": "Cm", "property": "band gap", "method": {"name": "HSE06, without phonons or spin–orbit coupling, but for the values that name the coupling", "program": "dft", "known_error": "In our tests on ten ionic halides to which it gave 4 to 6 eV, HSE06 was 1.1 to 2.6 eV narrower than the measured band gap."}, "notes": ["The change that spin–orbit coupling makes to the gap is from HSE06 made self-consistent with it.", "Coordinates of k are in the reciprocal axes of the conventional cell."], "caution": "The crystal's structure or ground state is in some doubt; see the notes after the results.", "structure": {"cell": {"a": 6.671, "b": 6.633, "c": 5.882, "beta": 108.81}, "sites": [["Rb", "2a", 0, 0, 0], ["Sn", "2a", 0.4144, 0, 0.6223], ["Cl", "2a", 0.5151, 0, 0.0935], ["F", "4b", 0.1506, 0.2814, 0.7023]], "relaxed_in": "r²SCAN+rVV10", "starting_structure": "a calculated one, made by putting other elements into a structure from the Materials Project or the Crystallography Open Database and relaxing it with the learned potential PET-OMat"}, "values": {"band_gap_eV": 4.48, "gap_type": "indirect", "valence_top_at": "zone-boundary point k = (1, 0, −0.5)", "conduction_bottom_at": "zone-boundary point k = (0, 0, 0.5)", "least_direct_gap_eV": 4.75, "least_direct_gap_at": "zone-boundary point k = (1, 0, −0.5)", "band_gap_with_spin_orbit_eV": 4.46, "least_direct_gap_with_spin_orbit_eV": 4.68}, "ground_state": {"method": "r²SCAN+rVV10", "program": "dft", "energy_above_hull_meV_per_atom": 53, "band_gap_eV": 3.9, "band_gap_with_spin_orbit_eV": 3.88, "magnetic_order": "none"}, "notes_on_the_results": {"notes": ["The remaining notes are on the crystal's structure and ground state.", "The crystal's relaxation moved far from the starting structure."]}, "run_times": {"this_property": ["HSE06 single point with band energies, 2 runs (5 atoms, 45 k-points): 7 s (bands at 6 k-points) and 8 s (bands at 2 k-points) on 16 vCPUs.", "HSE06+SOC single point with band energies (5 atoms, 45 k-points, bands at 2 k-points): 98 s on 16 vCPUs (Intel Xeon).", "Together these used 30 vCPU-minutes."]}}